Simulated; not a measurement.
{"formula": "Ti2SeS3", "space_group": "Pm", "property": "electric field gradients and quadrupole couplings", "method": {"name": "r²SCAN+rVV10", "program": "dft", "known_error": "In our tests on 74 crystals, 83 quadrupole couplings of various elements lay typically 10% from the measured ones, and within 25% four times in five, though small ones can be far off."}, "notes": ["The gradients are for atoms at rest. Vzz is the tensor's principal value of largest size. A coupling is the size of eQVzz/h, for the isotope's tabulated quadrupole moment Q (Stone, IAEA, INDC(NDS)-0833, 2021). A site's number counts its element's sites in the structure's order."], "caution": "Some of these results are doubtful; see the notes after them.", "structure": {"cell": {"a": 5.964, "b": 3.441, "c": 5.858, "beta": 89.93}, "sites": [["Ti", "1a", 0, 0, 0], ["Ti", "1b", 0.493, 0.5, 0.004], ["Se", "1a", 0.6635, 0, 0.7318], ["S", "1a", 0.3299, 0, 0.2382], ["S", "1b", 0.1631, 0.5, 0.7607], ["S", "1b", 0.8285, 0.5, 0.2339]], "relaxed_in": "r²SCAN+rVV10", "starting_structure": "a calculated one from the Open Quantum Materials Database"}, "values": {"sites": {"Ti1": {"Vzz_1e21_V_per_m2": -1.63, "asymmetry": 0.46, "Vzz_axis": "at 59° to its shortest bond (to S)", "isotope": "49Ti", "quadrupole_coupling_size_MHz": 9.75, "highest_NQR_line_MHz": 2.04}, "Ti2": {"Vzz_1e21_V_per_m2": -1.99, "asymmetry": 0.32, "Vzz_axis": "at 58° to its shortest bond (to S)", "isotope": "49Ti", "quadrupole_coupling_size_MHz": 11.9, "highest_NQR_line_MHz": 2.51}, "Se": {"Vzz_1e21_V_per_m2": -4.76, "asymmetry": 0.63}, "S1": {"Vzz_1e21_V_per_m2": 0.38, "asymmetry": 0.87, "isotope": "33S", "quadrupole_coupling_size_MHz": 0.636, "highest_NQR_line_MHz": 0.356}, "S2": {"Vzz_1e21_V_per_m2": -1.95, "asymmetry": 0.4, "isotope": "33S", "quadrupole_coupling_size_MHz": 3.27, "highest_NQR_line_MHz": 1.68}, "S3": {"Vzz_1e21_V_per_m2": -0.9, "asymmetry": 0.69, "isotope": "33S", "quadrupole_coupling_size_MHz": 1.51, "highest_NQR_line_MHz": 0.815}}}, "ground_state": {"method": "r²SCAN+rVV10", "program": "dft", "energy_above_hull_meV_per_atom": 2, "magnetic_order": "none"}, "notes_on_the_results": {"notes": ["At Se, S1, S2 and S3, a coarser mesh of k-points may change the gradient by up to a quarter, or by 0.04 × 10²¹ V/m² where it is small.", "Where the asymmetry is near 1, Vzz's sign and axis say little.", "The remaining notes are on the crystal's structure and ground state.", "The ground state's bands, in r²SCAN+rVV10, touch or overlap only slightly, and that functional can close a real gap."]}, "run_times": {"this_property": ["r²SCAN+rVV10 single point with electric field gradients, 2 runs (6 atoms): 20 s (1,568 k-points) and 36 s (3,136 k-points) on 16 vCPUs (AMD EPYC)."]}}